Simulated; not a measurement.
{"formula": "Na3AlF6", "space_group": "P2_1/c", "property": "relaxed structure and ground state", "method": {"name": "PBE0", "program": "dft", "in_general": "The crystal is relaxed with density functional theory in a plane-wave PAW code, using PBE0, a hybrid functional with a quarter of exact exchange, with spin. DFT starts from a learned potential's guess (PET-MAD or PET-OMat) where that lies near the starting structure, and from the starting structure too where the guess goes far. A few collinear magnetic orders are tried wherever a moment survives, and the relaxation keeps the starting symmetry unless such an order lowers it. All this is at 0 K, for perfectly ordered crystals, without zero-point energy, spin–orbit coupling, a Hubbard U or long-range dispersion forces. Here r²SCAN relaxes each crystal first and searches its magnetic orders. PBE0 then relaxes it again on a coarser k-mesh, and its energy is corrected to the usual mesh by the change that r²SCAN shows between the two. In HSE06, where we tested it, that leaves an error of about 2 meV per atom in an insulator, and up to 20 in a metal. Where both functionals give a crystal no moments and a gap of over 0.15 eV, and r²SCAN shows that the coarser mesh displaces its structure, that is corrected in the same way."}, "values": {"volume_Å3_per_atom": 11.82, "density_g_per_cm3": 2.95, "formation_energy_eV_per_atom": -3.28, "band_gap_eV": 9.96, "least_direct_gap_eV": 10.01, "magnetic_order": "none"}, "structure": {"cell": {"a": 5.406, "b": 5.616, "c": 9.468, "beta": 124.65}, "sites": [["Na", "2a", 0, 0, 0], ["Na", "4e", 0.2299, 0.0548, 0.7462], ["Al", "2d", 0.5, 0, 0.5], ["F", "4e", 0.1802, 0.1747, 0.452], ["F", "4e", 0.269, 0.733, 0.4331], ["F", "4e", 0.3905, 0.0487, 0.2821]], "relaxed_in": "PBE0", "starting_structure": "a measured one from the Crystallography Open Database", "before_relaxation": {"space_group": "P2_1/c", "cell": {"a": 5.405, "b": 5.593, "c": 9.448, "beta": 124.71}, "sites": [["Na", "2a", 0, 0, 0], ["Na", "4e", 0.2344, 0.052, 0.7482], ["Al", "2d", 0.5, 0, 0.5], ["F", "4e", 0.1785, 0.1765, 0.453], ["F", "4e", 0.2715, 0.7285, 0.4362], ["F", "4e", 0.3848, 0.0436, 0.2818]]}}, "measured": ["Measured at an unlisted temperature: a = 5.405 Å, b = 5.593 Å, c = 9.448 Å and β = 124.71° (Ross et al., Journal of Solid State Chemistry, 2003; COD 9012281). The relaxed volume is 0.7% larger. In the measured cell, the relaxed fractional coordinates put every atom within 0.05 Å of its measured place."], "notes_on_the_results": {"notes": ["Relaxed Na₃AlF₆: space group P2_1/c, 20 atoms in the primitive cell, 11.82 Å³ per atom, 2.95 g/cm³", "Neighbours: Na1 has 6 F (2 at 2.24, 2 at 2.29 and 2 at 2.30 Å) [NaF₆ octahedron, angles 85 to 95°]. Na2 has 8 F at 2.29 to 2.86 Å [1 more F at 3.26 Å]. Al has 6 F (4 at 1.81 and 2 at 1.82 Å) [AlF₆ octahedron]. F1 has 1 Al at 1.81 Å and 4 Na (2 at 2.24 to 2.32 and 2 at 2.60 to 2.73 Å). F2 has 1 Al at 1.82 Å and 4 Na (3 at 2.30 to 2.52 and 1 at 2.86 Å). F3 has 1 Al at 1.81 Å and 3 Na (2 at 2.29 and 1 at 2.34 Å). The shortest Na–Na distance is 3.15 Å and Na–Al 3.19 Å.", "Formation energy: −3.280 eV per atom, from bcc Na (space group Im-3m), fcc Al (space group Fm-3m) and F₂ molecules.", "Magnetism: no moments.", "r²SCAN had relaxed the crystal to 11.53 Å³ per atom.", "Band gap (PBE0): 9.96 eV, indirect, from the zone-boundary point k = (0.5, 0, 0) to Γ. The least direct gap is 10.01 eV, at Γ. On this structure r²SCAN's gap is 7.81 eV, and its least direct gap is 7.86 eV. Here k is in the reciprocal axes of the conventional cell."]}, "run_times": {"this_calculation": ["r²SCAN single point, 2 runs (20 atoms): 3 s (18 k-points) and 21 s (36 k-points, spin-polarised) on 4 vCPUs (AMD EPYC).", "r²SCAN single point, 2 runs (20 atoms): 6 s (168 k-points) and 11 s (180 k-points) on 16 vCPUs.", "r²SCAN relaxation (20 atoms, 36 k-points, 4 steps): 9 s on 16 vCPUs (AMD EPYC).", "PBE0 relaxation (20 atoms, 18 k-points, 6 steps): 4.3 min on 16 vCPUs (Intel Xeon).", "r²SCAN single point with band energies (20 atoms, 36 k-points, bands at 99 k-points): 6 s on 16 vCPUs (AMD EPYC).", "r²SCAN single point with band energies (20 atoms, 36 k-points, bands at 27 k-points): 8 s on 4 vCPUs (AMD EPYC).", "PBE0 single point (20 atoms, 24 k-points): 45 s on 16 vCPUs (AMD EPYC).", "Together these used 91 vCPU-minutes."]}}